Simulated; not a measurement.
{"material": "amorphous Al₀.₉Hf₀.₁O₁.₅₅ on Si", "family": "amorphous insulators on silicon, germanium and other cubic channels", "design": {"channel": "Si", "host": "Al", "guest": "Hf", "share": 0.1, "nitrogen": 0}, "what": "one periodic stack of amorphous Al₀.₉Hf₀.₁O₁.₅₅ and Si(001), with two interfaces", "formula": "Al46Hf5O95Si88", "method": "A stack is periodic, with two abrupt interfaces on Si(001), and has no native oxide, interlayer, hydrogen or fixed charge. The insulator has just enough extra anions to take the electrons of the faces' cut bonds. The insulator was melted and quenched between the faces by the learned potential PET-MAD, with every mass set to 25 u, under restraints that keep the channel whole, its back bonds free of anions, the anions apart and the film unpolarised. Then r²SCAN relaxed it for up to about eight steps at one k-point, with the channel's inner planes held, and lined up the two sides by the potentials at their atoms. The insulator's edges are medians over 6 cells of the glass alone, which PET-MAD quenched and r²SCAN relaxed. They are from PBE0 with 1/ε∞ of exact exchange, in one snapshot of PET-MAD's zero-point and 300 K vibrations. The channel's edges are HSE06's at r²SCAN's lattice, with the valence edge raised as spin–orbit coupling raises r²SCAN's. The code is our DFT code, but for the channel's lattice and spin–orbit shift and the glass's ε∞, which are VASP's.", "check_against_measurements": {"summary": "This method failed its check, against internal photoemission from one group on 12 channels and photoemission from seven groups on silicon. Between channels, a change in the insulator's conduction edge over the channel's valence edge was 0.68 eV off (root mean square), where 0.5 was allowed and predicting no change gives 0.70. A change of insulator was 0.69 eV off for electrons, against 0.64, and 0.87 for holes, against 0.92. Without silica, both were about twice as far off as predicting no change. Against internal photoemission, the conduction edges of insulators other than silica lay 0.5 eV too low on silicon, on average, and 0.5 eV too high on germanium. Barriers for holes were 0.7 eV too high on average, and Al₂O₃'s and HfO₂'s on silicon 0.9 to 2.3 eV too high. Nine of the alloy channels weren't compared, SiGe among them. The channel's gap, which the barrier for electrons subtracts, is unchecked, as are the density, the permittivity and the bonds.", "properties": {}}, "caveats": ["The potential feels no long-range field, and it sets where the ions near the interface end up, and so the interface's dipole. Melting eight pairs again in r²SCAN moved their mean barriers by up to 0.7 eV, and the standard errors leave that out.", "A stack has a gap if r²SCAN gives it over 0.3 eV at its one k-point. The others are averaged in, and the mean is unsound if they are the majority.", "By our own rule, a cell is partly crystallised if its cations' strongest Bragg peak is over half a perfect crystal's. Glassy ones have 0.15 to 0.4 of it, and some lie between.", "The hybrid's gaps of these glasses can miss those of real films by about 2 eV either way. Silica's is 9.9 eV against a measured 8.9 (Afanas'ev and Stesmans, 2000)."], "why_null": "On silicon, melts by this potential put the conduction edges of Al₂O₃, AlN and ZrO₂ 0.9 to 1.7 eV below those from internal photoemission, so such melts' barriers are left null where the cations are mostly Al or mostly Zr.", "against_photoemission": "This very pair wasn't compared. In the check's Al₂O₃ on Si, the insulator's conduction edge over the channel's valence edge is 1.37 eV below the median of 4 series of measurements (whose values span 0.6 eV), and the barrier for holes is 1.87 eV above the median of 6 series of measurements (whose values span 1.0 eV). This design may miss by another amount.", "this_stack": {"electron_barrier_ev": null, "hole_barrier_ev": null, "r2scan_gap_at_one_k_point_ev": 1.255}, "mean_of_all_stacks": {"electron_barrier_ev": null, "hole_barrier_ev": null, "percent_with_a_gap": 90.0}, "partly_crystallised": false, "strongest_bragg_peak_of_the_cations": 0.182, "mean_atom_of_the_channel_faces": {"bonds_to_insulator_anions": 2.0, "bonds_to_insulator_cations": 0.0, "bonds_along_the_face": 0.0, "share_with_under_four_bonds": 0.0}, "largest_force_left_ev_angstrom": 0.029, "quench_ps": 13.8, "structure_from_learned_potential": {"lattice_angstrom": [[10.88, 0.0, 0.0], [0.0, 10.88, 0.0], [0.0, 0.0, 30.855]], "sites_fractional": [["Si", 0.026, 0.0301, 0.4352], ["Si", 0.237, 0.2299, 0.4428], ["Si", 0.9804, 0.4987, 0.4455], ["Si", 0.267, 0.7705, 0.4359], ["Si", 0.4921, 0.9613, 0.4456], ["Si", 0.796, 0.267, 0.4508], ["Si", 0.5248, 0.5175, 0.4394], ["Si", 0.7266, 0.7263, 0.4389], ["Si", 0.1282, 0.3825, 0.4018], ["Si", 0.3858, 0.1211, 0.402], ["Si", 0.1257, 0.8785, 0.3939], ["Si", 0.3778, 0.622, 0.3961], ["Si", 0.6358, 0.3646, 0.4031], ["Si", 0.8805, 0.1363, 0.3957], ["Si", 0.6282, 0.8727, 0.3956], ["Si", 0.8732, 0.6236, 0.3964], ["Si", 0.0061, 0.26, 0.353], ["Si", 0.2568, 0.0045, 0.3531], ["Si", 0.9981, 0.7503, 0.3528], ["Si", 0.2498, 0.4989, 0.3536], ["Si", 0.5039, 0.2494, 0.3561], ["Si", 0.7531, 0.004, 0.3538], ["Si", 0.5008, 0.75, 0.3518], ["Si", 0.7484, 0.4952, 0.3539], ["Si", 0.125, 0.125, 0.3085], ["Si", 0.375, 0.375, 0.3085], ["Si", 0.125, 0.625, 0.3085], ["Si", 0.375, 0.875, 0.3085], ["Si", 0.625, 0.125, 0.3085], ["Si", 0.875, 0.375, 0.3085], ["Si", 0.625, 0.625, 0.3085], ["Si", 0.875, 0.875, 0.3085], ["Si", 0.0, 0.0, 0.2645], ["Si", 0.25, 0.25, 0.2645], ["Si", 0.0, 0.5, 0.2645], ["Si", 0.25, 0.75, 0.2645], ["Si", 0.5, 0.0, 0.2645], ["Si", 0.75, 0.25, 0.2645], ["Si", 0.5, 0.5, 0.2645], ["Si", 0.75, 0.75, 0.2645], ["Si", 0.125, 0.375, 0.2204], ["Si", 0.375, 0.125, 0.2204], ["Si", 0.125, 0.875, 0.2204], ["Si", 0.375, 0.625, 0.2204], ["Si", 0.625, 0.375, 0.2204], ["Si", 0.875, 0.125, 0.2204], ["Si", 0.625, 0.875, 0.2204], ["Si", 0.875, 0.625, 0.2204], ["Si", 0.0, 0.25, 0.1763], ["Si", 0.25, 0.0, 0.1763], ["Si", 0.0, 0.75, 0.1763], ["Si", 0.25, 0.5, 0.1763], ["Si", 0.5, 0.25, 0.1763], ["Si", 0.75, 0.0, 0.1763], ["Si", 0.5, 0.75, 0.1763], ["Si", 0.75, 0.5, 0.1763], ["Si", 0.125, 0.125, 0.1322], ["Si", 0.375, 0.375, 0.1322], ["Si", 0.125, 0.625, 0.1322], ["Si", 0.375, 0.875, 0.1322], ["Si", 0.625, 0.125, 0.1322], ["Si", 0.875, 0.375, 0.1322], ["Si", 0.625, 0.625, 0.1322], ["Si", 0.875, 0.875, 0.1322], ["Si", 0.9982, 0.0046, 0.0877], ["Si", 0.2552, 0.2451, 0.0878], ["Si", 0.999, 0.5009, 0.0881], ["Si", 0.2473, 0.7557, 0.0859], ["Si", 0.4964, 0.9989, 0.0836], ["Si", 0.7514, 0.2494, 0.0874], ["Si", 0.4987, 0.5013, 0.0908], ["Si", 0.7436, 0.7518, 0.0867], ["Si", 0.1336, 0.3779, 0.0472], ["Si", 0.3701, 0.1241, 0.0368], ["Si", 0.1163, 0.8815, 0.0409], ["Si", 0.38, 0.6258, 0.0462], ["Si", 0.617, 0.373, 0.0475], ["Si", 0.8813, 0.1338, 0.0411], ["Si", 0.6195, 0.8731, 0.0373], ["Si", 0.8664, 0.6182, 0.0445], ["Si", 0.0235, 0.2617, 0.9983], ["Si", 0.2116, 0.0279, 0.9918], ["Si", 0.9663, 0.7643, 0.0021], ["Si", 0.2755, 0.4826, 0.0036], ["Si", 0.483, 0.277, 0.9977], ["Si", 0.7748, 0.9849, 0.9994], ["Si", 0.5164, 0.7104, 0.9942], ["Si", 0.7234, 0.5044, 0.0012], ["O", 0.7082, 0.0348, 0.6321], ["O", 0.2868, 0.5202, 0.7283], ["O", 0.6324, 0.6174, 0.9868], ["O", 0.8868, 0.7178, 0.723], ["O", 0.2326, 0.5489, 0.9596], ["Al", 0.8045, 0.8192, 0.7566], ["O", 0.7468, 0.5136, 0.74], ["O", 0.253, 0.1419, 0.5882], ["O", 0.3362, 0.506, 0.5507], ["O", 0.0265, 0.5165, 0.7241], ["O", 0.6569, 0.801, 0.5727], ["Al", 0.5455, 0.4197, 0.6053], ["O", 0.9837, 0.2119, 0.7437], ["Al", 0.3433, 0.2639, 0.6113], ["O", 0.1525, 0.6499, 0.5624], ["O", 0.4557, 0.3108, 0.5699], ["Al", 0.6146, 0.4551, 0.7736], ["O", 0.3716, 0.8726, 0.4476], ["O", 0.3098, 0.7424, 0.6955], ["Al", 0.6798, 0.0371, 0.8383], ["O", 0.8272, 0.4311, 0.8781], ["O", 0.535, 0.9354, 0.6976], ["O", 0.8641, 0.2147, 0.5988], ["Al", 0.8921, 0.5723, 0.75], ["Al", 0.2715, 0.8306, 0.743], ["O", 0.1051, 0.5669, 0.6405], ["Al", 0.4741, 0.5842, 0.5343], ["O", 0.8081, 0.9908, 0.5506], ["O", 0.7508, 0.4224, 0.9586], ["O", 0.2817, 0.9445, 0.6431], ["O", 0.302, 0.0003, 0.7261], ["O", 0.7415, 0.05, 0.9543], ["O", 0.212, 0.7264, 0.4816], ["Al", 0.1951, 0.7021, 0.6546], ["O", 0.8857, 0.3858, 0.4564], ["Al", 0.7524, 0.914, 0.5976], ["Hf", 0.6628, 0.3374, 0.9094], ["Al", 0.0635, 0.9629, 0.5586], ["O", 0.9982, 0.3598, 0.9601], ["O", 0.4653, 0.9666, 0.5804], ["O", 0.0016, 0.6909, 0.9592], ["Al", 0.6387, 0.7345, 0.8309], ["Al", 0.8634, 0.8893, 0.5082], ["O", 0.9264, 0.1974, 0.9063], ["O", 0.4216, 0.1611, 0.6546], ["O", 0.0782, 0.8082, 0.6582], ["O", 0.948, 0.984, 0.4764], ["O", 0.0296, 0.8303, 0.8815], ["Al", 0.8105, 0.5566, 0.8422], ["Al", 0.0861, 0.1839, 0.9106], ["O", 0.1603, 0.736, 0.7645], ["Al", 0.3251, 0.6323, 0.9242], ["O", 0.6588, 0.7844, 0.7744], ["O", 0.8132, 0.9788, 0.867], ["Al", 0.3142, 0.9933, 0.5887], ["Al", 0.1226, 0.9763, 0.6621], ["O", 0.4814, 0.6974, 0.845], ["O", 0.6305, 0.3069, 0.6368], ["O", 0.2424, 0.9559, 0.9481], ["Al", 0.7462, 0.1967, 0.6383], ["O", 0.9238, 0.5774, 0.8035], ["O", 0.7079, 0.1652, 0.6984], ["O", 0.4747, 0.4752, 0.4891], ["O", 0.2178, 0.9035, 0.554], ["O", 0.0411, 0.0085, 0.6134], ["Al", 0.0965, 0.2559, 0.7076], ["O", 0.132, 0.1252, 0.4533], ["Hf", 0.0737, 0.2066, 0.6091], ["Al", 0.4286, 0.8474, 0.8311], ["O", 0.0495, 0.5436, 0.886], ["Al", 0.2189, 0.5229, 0.5946], ["Al", 0.5375, 0.805, 0.7365], ["Al", 0.0677, 0.6895, 0.9097], ["Al", 0.5279, 0.8701, 0.5426], ["Al", 0.9234, 0.829, 0.6806], ["O", 0.3373, 0.1465, 0.8087], ["O", 0.4246, 0.7384, 0.535], ["O", 0.8987, 0.8808, 0.7956], ["Al", 0.679, 0.0062, 0.6875], ["O", 0.5482, 0.4299, 0.713], ["O", 0.1164, 0.3259, 0.8833], ["O", 0.0116, 0.9629, 0.7063], ["O", 0.5515, 0.4488, 0.8847], ["O", 0.296, 0.2821, 0.4876], ["O", 0.5505, 0.9514, 0.494], ["Al", 0.6523, 0.1903, 0.7555], ["O", 0.5531, 0.2537, 0.9526], ["O", 0.3726, 0.376, 0.9877], ["O", 0.683, 0.1671, 0.8757], ["O", 0.777, 0.7798, 0.4844], ["O", 0.4129, 0.8286, 0.7726], ["O", 0.8238, 0.5413, 0.6571], ["O", 0.4493, 0.4549, 0.7951], ["Al", 0.2243, 0.0555, 0.8306], ["Al", 0.0034, 0.6567, 0.5373], ["Al", 0.191, 0.9017, 0.897], ["O", 0.4473, 0.7114, 0.9476], ["O", 0.5566, 0.6676, 0.7083], ["O", 0.6568, 0.564, 0.8178], ["Al", 0.3801, 0.3686, 0.5223], ["O", 0.4133, 0.3917, 0.6465], ["O", 0.7876, 0.2096, 0.4995], ["Al", 0.8646, 0.1472, 0.5439], ["O", 0.9847, 0.8247, 0.5395], ["O", 0.1994, 0.3568, 0.6005], ["O", 0.5783, 0.9075, 0.8408], ["O", 0.1474, 0.0639, 0.8807], ["Al", 0.9683, 0.3976, 0.9055], ["O", 0.8227, 0.8038, 0.6328], ["O", 0.1137, 0.0285, 0.7913], ["O", 0.2207, 0.7413, 0.9062], ["O", 0.1429, 0.1444, 0.6685], ["O", 0.0087, 0.5735, 0.4891], ["O", 0.5914, 0.5524, 0.641], ["O", 0.1889, 0.4716, 0.8022], ["O", 0.0156, 0.3333, 0.6629], ["O", 0.2479, 0.2775, 0.7379], ["O", 0.1173, 0.1521, 0.9702], ["Al", 0.9845, 0.492, 0.6669], ["Hf", 0.9621, 0.0425, 0.7618], ["Al", 0.8939, 0.8469, 0.8522], ["O", 0.7861, 0.7216, 0.8572], ["Al", 0.467, 0.5309, 0.8474], ["O", 0.4921, 0.191, 0.734], ["Al", 0.6756, 0.5353, 0.6904], ["O", 0.3205, 0.6211, 0.6274], ["O", 0.6009, 0.5333, 0.5646], ["O", 0.8736, 0.8758, 0.9873], ["O", 0.6717, 0.3148, 0.7865], ["O", 0.8783, 0.603, 0.5672], ["Al", 0.1497, 0.5794, 0.7582], ["Al", 0.3411, 0.1456, 0.7535], ["Hf", 0.7402, 0.6398, 0.6017], ["Al", 0.5092, 0.2854, 0.6823], ["Al", 0.2559, 0.7519, 0.5341], ["Al", 0.1772, 0.4652, 0.8611], ["O", 0.7188, 0.0665, 0.7833], ["O", 0.3213, 0.53, 0.8763], ["O", 0.2946, 0.915, 0.8494], ["O", 0.7903, 0.918, 0.7116], ["Al", 0.394, 0.0116, 0.6773], ["O", 0.6192, 0.6279, 0.4552], ["Hf", 0.414, 0.5696, 0.6822], ["Al", 0.8051, 0.0953, 0.9065], ["Al", 0.3104, 0.4072, 0.7696], ["O", 0.026, 0.124, 0.546]]}, "structure_after_r2scan": {"lattice_angstrom": [[10.88, 0.0, 0.0], [0.0, 10.88, 0.0], [0.0, 0.0, 30.855]], "sites_fractional": [["Si", 0.0345, 0.0279, 0.4385], ["Si", 0.2393, 0.2335, 0.4425], ["Si", 0.9791, 0.4968, 0.4458], ["Si", 0.2683, 0.7691, 0.4349], ["Si", 0.4887, 0.9616, 0.4441], ["Si", 0.7917, 0.2691, 0.4498], ["Si", 0.5255, 0.5206, 0.4388], ["Si", 0.7243, 0.7276, 0.4364], ["Si", 0.127, 0.3825, 0.4024], ["Si", 0.3862, 0.1232, 0.4021], ["Si", 0.126, 0.8775, 0.3944], ["Si", 0.3781, 0.6217, 0.3955], ["Si", 0.6351, 0.366, 0.4031], ["Si", 0.8808, 0.1299, 0.3993], ["Si", 0.6243, 0.873, 0.3944], ["Si", 0.8738, 0.6226, 0.3966], ["Si", 0.0042, 0.2564, 0.3542], ["Si", 0.2566, 0.0048, 0.3532], ["Si", 0.998, 0.7501, 0.3527], ["Si", 0.2486, 0.4979, 0.3534], ["Si", 0.504, 0.2499, 0.3555], ["Si", 0.7534, 0.0035, 0.3538], ["Si", 0.4995, 0.749, 0.3509], ["Si", 0.7489, 0.4956, 0.3536], ["Si", 0.125, 0.125, 0.3085], ["Si", 0.375, 0.375, 0.3085], ["Si", 0.125, 0.625, 0.3085], ["Si", 0.375, 0.875, 0.3085], ["Si", 0.625, 0.125, 0.3085], ["Si", 0.875, 0.375, 0.3085], ["Si", 0.625, 0.625, 0.3085], ["Si", 0.875, 0.875, 0.3085], ["Si", 0.0, 0.0, 0.2645], ["Si", 0.25, 0.25, 0.2645], ["Si", 0.0, 0.5, 0.2645], ["Si", 0.25, 0.75, 0.2645], ["Si", 0.5, 0.0, 0.2645], ["Si", 0.75, 0.25, 0.2645], ["Si", 0.5, 0.5, 0.2645], ["Si", 0.75, 0.75, 0.2645], ["Si", 0.125, 0.375, 0.2204], ["Si", 0.375, 0.125, 0.2204], ["Si", 0.125, 0.875, 0.2204], ["Si", 0.375, 0.625, 0.2204], ["Si", 0.625, 0.375, 0.2204], ["Si", 0.875, 0.125, 0.2204], ["Si", 0.625, 0.875, 0.2204], ["Si", 0.875, 0.625, 0.2204], ["Si", 0.0, 0.25, 0.1763], ["Si", 0.25, 0.0, 0.1763], ["Si", 0.0, 0.75, 0.1763], ["Si", 0.25, 0.5, 0.1763], ["Si", 0.5, 0.25, 0.1763], ["Si", 0.75, 0.0, 0.1763], ["Si", 0.5, 0.75, 0.1763], ["Si", 0.75, 0.5, 0.1763], ["Si", 0.125, 0.125, 0.1322], ["Si", 0.375, 0.375, 0.1322], ["Si", 0.125, 0.625, 0.1322], ["Si", 0.375, 0.875, 0.1322], ["Si", 0.625, 0.125, 0.1322], ["Si", 0.875, 0.375, 0.1322], ["Si", 0.625, 0.625, 0.1322], ["Si", 0.875, 0.875, 0.1322], ["Si", 0.998, 0.0046, 0.0874], ["Si", 0.2543, 0.2449, 0.0876], ["Si", 0.9988, 0.5004, 0.0881], ["Si", 0.2472, 0.7561, 0.0863], ["Si", 0.4954, 0.9984, 0.0836], ["Si", 0.7515, 0.2492, 0.0877], ["Si", 0.4985, 0.5012, 0.0908], ["Si", 0.7434, 0.7507, 0.0864], ["Si", 0.131, 0.376, 0.0467], ["Si", 0.3675, 0.1223, 0.0362], ["Si", 0.1153, 0.8796, 0.0406], ["Si", 0.3769, 0.625, 0.0465], ["Si", 0.6171, 0.3717, 0.0478], ["Si", 0.8786, 0.1327, 0.0407], ["Si", 0.6166, 0.8716, 0.0371], ["Si", 0.866, 0.616, 0.0441], ["Si", 0.0208, 0.2585, 0.9979], ["Si", 0.2068, 0.0264, 0.9914], ["Si", 0.965, 0.7636, 0.0024], ["Si", 0.2738, 0.4808, 0.0042], ["Si", 0.4815, 0.2764, 0.9991], ["Si", 0.7725, 0.9829, 0.9998], ["Si", 0.5134, 0.7082, 0.995], ["Si", 0.7206, 0.5037, 0.0015], ["O", 0.706, 0.0377, 0.6305], ["O", 0.2836, 0.5197, 0.7285], ["O", 0.6305, 0.6172, 0.9871], ["O", 0.8833, 0.7247, 0.723], ["O", 0.2291, 0.5452, 0.9598], ["Al", 0.798, 0.8307, 0.7548], ["O", 0.7409, 0.5222, 0.739], ["O", 0.2516, 0.1461, 0.5857], ["O", 0.3373, 0.51, 0.5513], ["O", 0.0212, 0.5197, 0.7232], ["O", 0.6573, 0.8054, 0.5698], ["Al", 0.5405, 0.4252, 0.6042], ["O", 0.0098, 0.1866, 0.7472], ["Al", 0.3412, 0.2664, 0.6095], ["O", 0.1511, 0.6527, 0.5617], ["O", 0.4545, 0.3145, 0.569], ["Al", 0.6141, 0.4535, 0.7723], ["O", 0.3682, 0.8732, 0.4499], ["O", 0.2917, 0.749, 0.6969], ["Al", 0.6675, 0.0313, 0.8382], ["O", 0.8261, 0.4259, 0.8771], ["O", 0.5348, 0.9364, 0.6952], ["O", 0.8569, 0.2204, 0.5987], ["Al", 0.8875, 0.5775, 0.7487], ["Al", 0.2548, 0.8423, 0.747], ["O", 0.102, 0.5645, 0.6401], ["Al", 0.4721, 0.5896, 0.5328], ["O", 0.81, 0.9967, 0.5492], ["O", 0.7461, 0.4244, 0.9578], ["O", 0.2793, 0.9437, 0.638], ["O", 0.3088, 0.0069, 0.7214], ["O", 0.7396, 0.0458, 0.954], ["O", 0.2111, 0.7195, 0.4799], ["Al", 0.1874, 0.703, 0.6541], ["O", 0.8851, 0.3839, 0.4579], ["Al", 0.7519, 0.9179, 0.5955], ["Hf", 0.659, 0.3333, 0.91], ["Al", 0.0564, 0.9736, 0.5478], ["O", 0.9898, 0.3558, 0.9599], ["O", 0.4614, 0.969, 0.5785], ["O", 1.0, 0.6935, 0.9584], ["Al", 0.6374, 0.7278, 0.8292], ["Al", 0.8634, 0.8891, 0.5082], ["O", 0.9236, 0.1891, 0.9046], ["O", 0.4193, 0.1646, 0.6524], ["O", 0.0672, 0.8052, 0.6498], ["O", 0.9828, 0.9781, 0.4862], ["O", 0.0272, 0.827, 0.8798], ["Al", 0.811, 0.5503, 0.8409], ["Al", 0.083, 0.1752, 0.9078], ["O", 0.1555, 0.7292, 0.7673], ["Al", 0.3217, 0.6278, 0.9246], ["O", 0.6554, 0.785, 0.7726], ["O", 0.806, 0.9748, 0.8654], ["Al", 0.3087, 0.9963, 0.5834], ["Al", 0.1199, 0.9713, 0.6538], ["O", 0.479, 0.6867, 0.8422], ["O", 0.6265, 0.3134, 0.6363], ["O", 0.2322, 0.9586, 0.9461], ["Al", 0.7395, 0.2006, 0.6377], ["O", 0.9234, 0.5723, 0.802], ["O", 0.705, 0.1676, 0.6972], ["O", 0.4715, 0.4793, 0.4883], ["O", 0.2126, 0.9109, 0.5473], ["O", 0.0426, 0.0114, 0.6055], ["Al", 0.099, 0.248, 0.7054], ["O", 0.1384, 0.1262, 0.4547], ["Hf", 0.0707, 0.2093, 0.6059], ["Al", 0.4286, 0.8374, 0.8314], ["O", 0.0466, 0.5391, 0.8855], ["Al", 0.217, 0.5264, 0.5939], ["Al", 0.5285, 0.8114, 0.7362], ["Al", 0.0648, 0.6856, 0.909], ["Al", 0.526, 0.8742, 0.5405], ["Al", 0.9204, 0.825, 0.6776], ["O", 0.3338, 0.1495, 0.8053], ["O", 0.421, 0.7428, 0.5346], ["O", 0.8978, 0.8876, 0.7944], ["Al", 0.6789, 0.0085, 0.6862], ["O", 0.5447, 0.435, 0.7118], ["O", 0.1129, 0.3208, 0.883], ["O", 0.027, 0.9485, 0.703], ["O", 0.5483, 0.4426, 0.8842], ["O", 0.2937, 0.2853, 0.4882], ["O", 0.5501, 0.9563, 0.4924], ["Al", 0.6458, 0.1895, 0.7542], ["O", 0.551, 0.2517, 0.9535], ["O", 0.3743, 0.3778, 0.9882], ["O", 0.6756, 0.1618, 0.8756], ["O", 0.7781, 0.7909, 0.4798], ["O", 0.4053, 0.8343, 0.7732], ["O", 0.82, 0.5429, 0.6569], ["O", 0.4483, 0.4475, 0.7944], ["Al", 0.239, 0.0441, 0.8288], ["Al", 0.9996, 0.6555, 0.5379], ["Al", 0.1876, 0.897, 0.8959], ["O", 0.4433, 0.7076, 0.9481], ["O", 0.5467, 0.6742, 0.7076], ["O", 0.6575, 0.5591, 0.8169], ["Al", 0.3787, 0.3735, 0.5216], ["O", 0.4086, 0.3963, 0.6456], ["O", 0.7762, 0.2112, 0.4987], ["Al", 0.857, 0.1578, 0.5433], ["O", 0.9741, 0.8193, 0.5421], ["O", 0.1968, 0.3601, 0.5995], ["O", 0.5773, 0.8936, 0.8429], ["O", 0.1406, 0.0587, 0.874], ["Al", 0.9653, 0.3922, 0.9052], ["O", 0.8136, 0.8055, 0.6321], ["O", 0.1619, 0.9721, 0.784], ["O", 0.2178, 0.7368, 0.9052], ["O", 0.1351, 0.1379, 0.6649], ["O", 0.0055, 0.5701, 0.4903], ["O", 0.5868, 0.5585, 0.6401], ["O", 0.1865, 0.4638, 0.8017], ["O", 0.0122, 0.3307, 0.6644], ["O", 0.2482, 0.2773, 0.7345], ["O", 0.1129, 0.15, 0.9688], ["Al", 0.9811, 0.4901, 0.6664], ["Hf", 0.0023, 0.0151, 0.7602], ["Al", 0.89, 0.8449, 0.8514], ["O", 0.7866, 0.7174, 0.8547], ["Al", 0.4623, 0.5223, 0.8469], ["O", 0.4896, 0.2022, 0.732], ["Al", 0.6701, 0.5391, 0.6892], ["O", 0.3152, 0.6257, 0.6279], ["O", 0.5981, 0.5376, 0.5636], ["O", 0.8717, 0.8746, 0.9876], ["O", 0.6797, 0.3153, 0.7829], ["O", 0.8762, 0.597, 0.5683], ["Al", 0.1447, 0.5752, 0.7588], ["Al", 0.3432, 0.1464, 0.7497], ["Hf", 0.7363, 0.6415, 0.6002], ["Al", 0.5049, 0.2907, 0.6805], ["Al", 0.2514, 0.7549, 0.5318], ["Al", 0.1734, 0.4599, 0.8605], ["O", 0.6761, 0.0559, 0.7823], ["O", 0.3172, 0.5245, 0.876], ["O", 0.306, 0.9136, 0.8538], ["O", 0.7983, 0.9279, 0.7094], ["Al", 0.3929, 0.0107, 0.6721], ["O", 0.619, 0.6306, 0.4562], ["Hf", 0.4068, 0.5753, 0.6825], ["Al", 0.7995, 0.0898, 0.9055], ["Al", 0.3087, 0.4034, 0.7682], ["O", 0.0197, 0.1457, 0.5442]]}, "definitions": "The barrier for holes is the channel's valence edge less the insulator's, and that for electrons is the insulator's conduction edge less the channel's. By our own rule, the glass's valence edge passes over one filled level for every 20 anions, which in oxides usually puts it 0.2 to 0.7 eV under the highest, and with nitrogen can put it further. Its conduction edge passes over up to as many empty levels that are spread over fewer than ten atoms.", "run_times": ["r²SCAN and HSE06 on the channel's crystal in our DFT code (8 atoms): 26 s on 16 vCPUs (Intel Xeon).", "melt, quench and vibrations of the glass with PET-MAD, 6 runs (120 atoms): 1,011 to 3,952 s each on 4 vCPUs (AMD EPYC, Intel Xeon).", "r²SCAN relaxation of the glass in our DFT code, 6 runs (120 atoms): 106 to 282 s each on 16 vCPUs (AMD EPYC, Intel Xeon).", "levels of the glass in our DFT code, once with HSE06 and twice with dielectric-dependent PBE0, 6 runs (120 atoms): 231 to 403 s each on 16 vCPUs (AMD EPYC, Intel Xeon).", "melt and quench of the insulator on the channel with PET-MAD, 10 runs (234 atoms): 991 to 3,363 s each on 16 vCPUs (AMD EPYC).", "r²SCAN relaxation of the stack in our DFT code, 10 runs (234 atoms): 95 to 232 s each on 16 vCPUs (AMD EPYC, Intel Xeon)."]}